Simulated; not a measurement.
{"film": "amorphous Ga–Zn oxide (Ga:Zn = 1:5)", "defect": "an oxygen vacancy", "method": "Plane-wave PAW DFT in VASP 6.6.1, with the potentials In_d, Ga_d_GW, Zn, O and H, at 450 eV, in a periodic amorphous cell of about 72 metal atoms, made self-consistent at the one k-point (¼, ¼, ¼). Each run begins with a rough one in PBEsol, which in a charged cell gives a BRMIX warning, as it starts from neutral atoms. Every run is a single point at a structure that r²SCAN relaxed in our DFT code, in a cell that a learned potential had quenched. A defect's structure is a minimum from a search about one site. It needn't be the lowest there, nor its charge the stable one. The cell has one defect for about 100 O, and a uniform background cancels any charge. Its O are matched to the perfect film's by the least movement, which also names any vacant site, and a distance from the defect is from the nearest of that site and its H. The O K edge is the absorption of X-rays by one O's 1s electron, in the dipole approximation, as the mean of three polarisations. The cell is made self-consistent, without spin, with a whole 1s electron or half of one taken from that O and from the cell, in the meta-GGA r²SCAN or LAK. With that density held, the empty levels are found at four special k-points. A line's energy is its level, plus the cost in total energy of the whole hole in the same functional, plus one constant for each method, which puts crystalline ZnO's highest peak at 537.6 eV, the median of seven published spectra, which span 1.1 eV. Lines are Gaussians, 1 eV wide at half height, and there are no vibrations or excitations of a second electron. Everything is for 528 to 548 eV. The edge is where the cross-section first reaches 0.25 Mb, the mean energy is weighted by it, and a peak is a maximum that stands out by 3% of the highest. An initial-state shift is the depth of r²SCAN's 1s level with no hole, less the mean in the perfect cell. For that, the levels of the half of the atoms that lie furthest from the defect are aligned with the perfect cell's. The O is the hydroxyl's, or at a vacancy the one within 4 Å whose level the vacancy changes most, up or down. It's compared with the O at the same site of the perfect film. A film's spectrum would be the mean over all its O. In, Ga and Zn count as bonded to O within 2.65, 2.35 and 2.5 Å, and to H within 2.45, 2.2 and 2.25, and H to O within 1.3.", "film's_making": "The film is modelled by 7 cubic, periodic and stoichiometric cells of 150 atoms, with no surface and no hydrogen of their own. A learned potential cooled each from a melt, at 30 K/ps from 1,900 to 700 K, at no pressure. Most compositions were cooled more slowly, but those like this one then tend to crystallise. 1 more of this film's cells was dropped for beginning to crystallise. r²SCAN relaxed the cells to zero pressure, though a cube keeps a shear stress of about 1 GPa, and aged them: it put a vacancy (neutral, and +2) or a proton at each O, or a hydride beside each metal atom, relaxed, undid that and relaxed again, and kept any form that was over 0.04 eV lower with no O–O or metal–metal bond. A wider search can still find lower ones. A sputtered or ALD film isn't made so, and its structure may differ.", "known_errors": "At three sites in r²SCAN with a whole hole, a 3×3×3 mesh in place of the four k-points changed the cross-section by 1% on average, and moved the edge and peaks by at most 0.1 eV, though a faint peak can come or go. No larger cell was tried, and no second code has repeated a spectrum.", "lab_check": "Six measured peaks of crystalline β-Ga₂O₃, In₂O₃ and Mg(OH)₂ were compared with our nearest ones. On the scale that we had fixed beforehand, from the highest peaks of ZnO and MgO, r²SCAN's with a whole hole were 1.0 eV off on average, or 30% of the peaks' spacing, which misses our bar of 15%. That matched different peaks of MgO, so after seeing the spectra we set the scale here on ZnO alone. On it the miss is 0.5 eV (15%) with a whole hole in either functional, which is no fresh test. Half a hole does as well on the oxides, but gives no separate first peak in the hydroxide. The heights weren't checked, and we found no measured spectrum of a film like these or of a defect.", "series": "O K edges: oxygen vacancies in amorphous Ga–Zn oxide (Ga:Zn = 1:5)", "cell": {"name": "cell 6, site 91", "atoms_with_no_defect": "Ga12 Zn60 O78", "side_Å": 12.24, "film's_density_g/cm³": 5.27}, "charge": "0", "metals_about_the_vacant_site_in_the_perfect_film": "GaZn2", "atoms_within_4_Å_of_the_defect_or_described_below,_by_their_numbers_in_this_cell,_xyz_in_Å": "the vacant site: 0.00 0.00 0.00; Zn 44: 0.77 -0.37 -1.34; Zn 41: -1.49 -0.46 -0.48; Ga 7: 1.55 -0.83 1.66; O 91: 2.38 -0.64 0.04; O 134: -2.04 -0.06 1.56; Zn 49: -0.88 1.44 2.13; O 110: 0.98 0.75 2.44; Zn 19: -0.08 -2.75 -0.36; O 87: 0.39 -2.25 1.61; O 127: -2.04 -2.37 -0.31; O 89: 1.30 -2.37 -1.69; Zn 66: -1.25 -1.61 2.49; O 108: -0.18 3.00 1.23; O 114: 1.58 0.54 -2.85; O 131: -2.67 -0.13 -2.24; Zn 36: 0.32 2.00 -3.12; O 78: -3.05 2.17 0.21; Zn 60: 3.77 0.62 0.43; Zn 37: -2.94 1.85 -1.74; Zn 16: 3.19 -2.02 -1.20; Zn 67: 1.77 2.74 2.30", "about_this_form": ["In r²SCAN this form's highest filled level lies 0.3 to 0.7 eV under the conduction edge. "], "O": "atom 91", "is": "the most changed O within 4 Å", "neighbours_(and_how_many_O_each_metal_has)": "Ga at 1.83 Å (4 O), Zn at 1.92 Å (4 O), Zn at 2.03 Å (4 O), Zn at 2.14 Å (3 O)", "from_the_defect_Å": 2.46, "in_the_perfect_film": "Ga at 1.85 Å (5 O), Zn at 1.89 Å (4 O), Zn at 1.97 Å (4 O), Zn at 2.14 Å (4 O)", "moved_from_there_Å": 0.22, "initial-state_shift_in_r²SCAN_eV": 0.54, "of_which_the_change_from_the_perfect_film_eV": 0.42, "absorption_in_the_perfect_film": {"cross-section_in_Mb_at_every_0.5_eV_from_528_eV": {"r²SCAN, whole hole": "0.00 0.00 0.00 0.00 0.00 0.00 0.01 0.03 0.09 0.20 0.36 0.54 0.72 0.83 0.99 1.16 1.14 1.13 1.09 0.92 0.77 0.74 0.68 0.54 0.52 0.56 0.52 0.45 0.44 0.46 0.46 0.42 0.38 0.39 0.39 0.36 0.34 0.32 0.33 0.34 0.33", "r²SCAN, half a hole": "0.00 0.00 0.00 0.00 0.00 0.01 0.03 0.07 0.13 0.21 0.31 0.43 0.54 0.67 0.86 1.03 1.21 1.35 1.34 1.12 0.99 0.98 0.83 0.68 0.72 0.76 0.67 0.59 0.59 0.60 0.56 0.50 0.50 0.50 0.47 0.44 0.40 0.38 0.39 0.37 0.35", "LAK, whole hole": "0.00 0.00 0.00 0.00 0.00 0.00 0.01 0.03 0.10 0.23 0.38 0.55 0.70 0.82 1.01 1.16 1.12 1.08 1.00 0.85 0.72 0.71 0.65 0.52 0.50 0.55 0.51 0.45 0.43 0.45 0.44 0.39 0.35 0.36 0.37 0.34 0.33 0.31 0.32 0.33 0.32"}, "peaks_in_eV_(and_Mb)": {"r²SCAN, whole hole": "535.6 (1.17), 540.5 (0.56)", "r²SCAN, half a hole": "536.7 (1.37), 540.4 (0.77)", "LAK, whole hole": "535.5 (1.16), 540.5 (0.55)"}, "edge_eV": {"r²SCAN, whole hole": 532.67, "r²SCAN, half a hole": 532.7, "LAK, whole hole": 532.58}, "mean_energy_eV": {"r²SCAN, whole hole": 538.86, "r²SCAN, half a hole": 539.23, "LAK, whole hole": 538.8}}, "absorption_with_the_defect": {"cross-section_in_Mb_at_every_0.5_eV_from_528_eV": {"r²SCAN, whole hole": "0.00 0.00 0.00 0.00 0.00 0.00 0.01 0.05 0.15 0.30 0.46 0.60 0.78 0.91 1.08 1.17 1.17 1.20 1.13 0.93 0.74 0.57 0.49 0.45 0.42 0.42 0.42 0.41 0.39 0.39 0.42 0.42 0.38 0.37 0.38 0.38 0.37 0.39 0.39 0.37 0.36", "r²SCAN, half a hole": "0.00 0.00 0.00 0.00 0.00 0.01 0.04 0.10 0.18 0.28 0.40 0.57 0.68 0.80 0.95 1.07 1.28 1.52 1.45 1.23 1.00 0.80 0.66 0.59 0.56 0.56 0.56 0.51 0.48 0.49 0.51 0.47 0.44 0.46 0.45 0.45 0.46 0.45 0.44 0.42 0.39", "LAK, whole hole": "0.00 0.00 0.00 0.00 0.00 0.00 0.01 0.07 0.17 0.32 0.46 0.61 0.78 0.92 1.07 1.16 1.14 1.14 1.03 0.83 0.68 0.53 0.47 0.44 0.41 0.40 0.40 0.40 0.38 0.39 0.41 0.40 0.37 0.35 0.36 0.36 0.36 0.37 0.37 0.37 0.36"}, "peaks_in_eV_(and_Mb)": {"r²SCAN, whole hole": "536.6 (1.20), 543.3 (0.42)", "r²SCAN, half a hole": "536.6 (1.54)", "LAK, whole hole": "535.5 (1.16)"}, "edge_eV": {"r²SCAN, whole hole": 532.36, "r²SCAN, half a hole": 532.36, "LAK, whole hole": 532.28}, "mean_energy_eV": {"r²SCAN, whole hole": 538.7, "r²SCAN, half a hole": 538.97, "LAK, whole hole": 538.64}}, "change_from_the_perfect_film_eV": {"edge": {"r²SCAN, whole hole": -0.31, "r²SCAN, half a hole": -0.34, "LAK, whole hole": -0.3}, "mean energy": {"r²SCAN, whole hole": -0.16, "r²SCAN, half a hole": -0.27, "LAK, whole hole": -0.17}}, "run_times": ["r²SCAN ground state, with core levels and field gradients, in VASP, 2 runs (149 to 150 atoms): 452 to 471 s each on 16 vCPUs (AMD EPYC, Intel Xeon).", "r²SCAN single point with a core hole, and its absorption at that density, in VASP, 2 runs (149 to 150 atoms): 998 to 1,036 s each on 16 vCPUs (AMD EPYC, Intel Xeon).", "r²SCAN single point with half a core hole, and its absorption at that density, in VASP, 2 runs (149 to 150 atoms): 907 to 1,144 s each on 16 vCPUs (AMD EPYC).", "LAK single point with a core hole, and its absorption at that density, in VASP, 2 runs (149 to 150 atoms): 1,197 to 1,304 s each on 16 vCPUs (AMD EPYC, Intel Xeon).", "LAK ground state, with core levels and field gradients, in VASP, 2 runs (149 to 150 atoms): 426 to 452 s each on 16 vCPUs (AMD EPYC, Intel Xeon)."]}